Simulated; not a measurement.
{"material": "amorphous Ga₀.₆In₀.₄O₁.₅ on GaN", "family": "amorphous insulators on GaN and silicon carbide", "design": {"channel": "GaN", "host": "Ga", "guest": "In", "share": 0.4, "nitrogen": 0}, "what": "band alignment of amorphous Ga₀.₆In₀.₄O₁.₅ on GaN(0001)", "method": "The line-up is the mean of 10 stacks in r²SCAN, and the insulator's edges are the median of 6 vibrating cells in dielectric-dependent PBE0. All were quenched with the learned potential PET-MAD. The channel's edges are HSE06's, with spin–orbit coupling. The code is our DFT code, but for the channel's lattice and spin–orbit shift and the permittivity, which are VASP's. The interfaces are abrupt, with no interlayer. A stack has a gap if r²SCAN gives it over 0.3 eV at its one k-point. The others are averaged in, and the barriers are unsound if they are the majority. The optical permittivity is from r²SCAN in VASP.", "check_against_measurements": {"summary": "Barriers for holes were compared with 18 photoemission values from three groups, mostly of simple oxides on GaN. A change of insulator within one group's values was 0.63 eV off, against 1.03 eV for predicting no change, but among the metal oxides alone it was hardly better than predicting no change. Barriers for electrons failed the same check (1.6 eV off, no better than no change), and oxynitrides, the interface's own dipole and the other properties are unchecked.", "properties": {"barrier for holes": {"bar": "missed, with an error in a change of 0.63 eV, where 0.5 was allowed and predicting no change gives 1.03", "least_change_taken_as_resolved": "0.65 eV"}}, "failed": {"barrier for electrons": "an error in a change of 1.63 eV, against a bar of 0.50 and 1.60 for predicting no change"}}, "known_limit": "Against 12 measured cases on GaN and SiC, ten of this method's conduction edges were within about 0.8 eV, as often high as low. MgO's was about 3 eV too low, and that of an oxide of Al and Ti 1.5 eV too high. So a change in the barrier for electrons between insulators was no better than predicting none.", "caveats": ["By our own rule, a cell is partly crystallised if its cations' strongest Bragg peak is over half a perfect crystal's. Glassy ones have 0.15 to 0.4 of it, and some lie between.", "The hybrid's gaps of these glasses can miss those of real films by about 2 eV either way. Silica's is 9.9 eV against a measured 8.9 (Afanas'ev and Stesmans, 2000), and MgO's barriers on GaN are 2.3 eV for holes and 0.1 for electrons, against a measured 1.2 and 2.8 (Supardan and colleagues, 2019)."], "against_photoemission": "This very pair wasn't compared. In the check's Ga₂O₃ on GaN, the insulator's conduction edge over the channel's valence edge is 0.38 eV below one group's measured value, and the barrier for holes is within 0.1 eV of one group's measured value. This design may miss by another amount.", "percent_of_stacks_with_a_gap": 100.0, "channel_gap_ev": 3.154, "values": {"electron_barrier_ev": -0.774, "hole_barrier_ev": 1.248, "insulator_gap_ev": 3.628, "density_g_cm3": 5.749, "optical_permittivity": 3.859}, "standard_errors_of_sampling": {"electron_barrier_ev": 0.079, "hole_barrier_ev": 0.088, "insulator_gap_ev": 0.043, "density_g_cm3": 0.066, "optical_permittivity": 0.04}, "partly_crystallised_but_counted_with_the_rest": {"stacks": "1 of 10", "cells_of_the_glass": "0 of 6"}, "definitions": "The barrier for holes is the channel's valence edge less the insulator's, and that for electrons is the insulator's conduction edge less the channel's. By our own rule, the glass's valence edge passes over one filled level for every 20 anions, which in oxides usually puts it 0.2 to 0.7 eV under the highest, and with nitrogen can put it further. Its conduction edge passes over up to as many empty levels that are spread over fewer than ten atoms.", "run_times": ["r²SCAN and HSE06 on the channel's crystal in our DFT code (4 atoms): 11 s on 16 vCPUs (Intel Xeon).", "melt, quench and vibrations of the glass with PET-MAD, 6 runs (120 atoms): 1,058 to 2,500 s each on 4 vCPUs (AMD EPYC, Intel Xeon).", "r²SCAN relaxation of the glass in our DFT code, 6 runs (120 atoms): 243 to 666 s each on 16 vCPUs (Intel Xeon).", "levels of the glass in our DFT code, once with HSE06 and twice with dielectric-dependent PBE0, 6 runs (120 atoms): 557 to 1,065 s each on 16 vCPUs (Intel Xeon).", "melt and quench of the insulator on the channel with PET-MAD, 10 runs (302 atoms): 634 to 1,747 s each on 16 vCPUs (AMD EPYC, Intel Xeon).", "r²SCAN relaxation of the stack in our DFT code, 10 runs (392 atoms): 333 to 2,398 s each on 16 vCPUs (Intel Xeon)."]}